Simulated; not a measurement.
{"formula": "C8H12Cl2N4Zn", "space_group": "P-1", "property": "effective masses", "method": {"name": "r²SCAN+rVV10 without spin–orbit coupling or phonons, as the bare bands' conductivity masses, averaged over each edge's carriers at 300 K", "program": "The DFT code and BoltzTraP2 26.3.1"}, "notes": ["A carrier's mass is the harmonic mean over directions.", "The distance to the next band is the least at one k-point, among the states within 0.1 eV of the edge.", "Values are capped at 50 mₑ. A heavier mass is only rough, and the interpolation's noise can make it far too light.", "Coordinates of k are in the reciprocal axes of the conventional cell.", "The remaining notes are on the crystal's structure and ground state.", "In a crystal of molecules, the gap in r²SCAN+rVV10 was typically 35 to 45% narrower than by G₀W₀ in our tests."], "values": {"electron_mass_mₑ": 3.4, "electron_masses_by_direction_mₑ": {"at 6° from [1−10]": 1.6, "at 21° from [110]": 3.9, "at 2° from the normal to the ab plane": "over 50"}, "electron_density_of_states_mass_mₑ": 4.2, "effective_density_of_conduction_states_at_300_K_per_cm3": 2.2e+20, "conduction_bottom_at": "Γ", "distance_to_the_next_conduction_band_eV": 0.25, "hole_mass_mₑ": 6.9, "hole_masses_by_direction_mₑ": {"at 5° from [10−1]": 4.3, "at 11° from b": 5.9, "at 20° from [101]": 30}, "hole_density_of_states_mass_mₑ": 8.1, "effective_density_of_valence_states_at_300_K_per_cm3": 5.8e+20, "valence_top_at": "near k = (0.24, 0.07, −0.26)", "distance_to_the_next_valence_band_eV": 0.04}, "structure": {"cell": {"a": 6.874, "b": 8.867, "c": 9.891, "alpha": 70.19, "beta": 75.08, "gamma": 84.02}, "sites": [["Zn", "2i", 0.1809, 0.3708, 0.1721], ["C", "2i", 0.0609, 0.9234, 0.7014], ["C", "2i", 0.1519, 0.0768, 0.6813], ["C", "2i", 0.1491, 0.8323, 0.5981], ["C", "2i", 0.1663, 0.5934, 0.5543], ["C", "2i", 0.191, 0.0813, 0.0775], ["C", "2i", 0.2904, 0.8944, 0.465], ["C", "2i", 0.3068, 0.6573, 0.421], ["C", "2i", 0.3811, 0.1776, 0.9929], ["N", "2i", 0.0876, 0.1441, 0.1946], ["N", "2i", 0.0859, 0.6817, 0.6401], ["N", "2i", 0.3318, 0.3496, 0.9646], ["N", "2i", 0.3664, 0.8082, 0.3755], ["H", "2i", 0.0522, 0.1458, 0.7446], ["H", "2i", 0.0909, 0.0967, 0.0035], ["H", "2i", 0.1172, 0.4703, 0.593], ["H", "2i", 0.1944, 0.1509, 0.5651], ["H", "2i", 0.2277, 0.9535, 0.1197], ["H", "2i", 0.2363, 0.3873, 0.8956], ["H", "2i", 0.2922, 0.0505, 0.719], ["H", "2i", 0.342, 1.0168, 0.4279], ["H", "2i", 0.3693, 0.5842, 0.3509], ["H", "2i", 0.4462, 0.1501, 0.8906], ["H", "2i", 0.4583, 0.4162, 0.9153], ["H", "2i", 0.4925, 0.1474, 0.0598], ["Cl", "2i", 0.1284, 0.6431, 0.1077], ["Cl", "2i", 0.4313, 0.3123, 0.2975]], "relaxed_in": "r²SCAN+rVV10", "starting_structure": "a measured one from the Crystallography Open Database"}, "ground_state": {"method": "r²SCAN+rVV10", "program": "dft", "energy_above_hull_meV_per_atom": 189, "magnetic_order": "none"}, "notes_on_the_results": {"notes": ["Electrons, whose edge lies at Γ: 1.64 mₑ at 6° from [1−10], 3.94 at 21° from [110] and 72 at 2° from the normal to the ab plane, with a harmonic mean of 3.42. Their density-of-states mass, with all bands and valleys, is 4.24 mₑ. At the edge's own wavevector, the next band lies 0.42 eV higher. Among the states within 0.1 eV of the edge, that vertical distance falls to about 0.25 eV.", "The remaining notes are on the crystal's structure and ground state.", "Its volume ends 6% smaller than in the measured structure from which it began. The calculation leaves out thermal and zero-point expansion."], "on_the_method": {"known_error": "We have no test on crystals of molecules or on bands as narrow as its electrons' and holes', whose masses depend strongly on the functional, and whose real carriers often hop as small polarons."}}, "run_times": {"this_property": ["r²SCAN+rVV10 single point with band energies, 5 runs (54 atoms, 24 k-points): from 20 s (bands at 1 k-point) to 65 s (bands at 320 k-points) on 16 vCPUs (Intel Xeon), summing to 3.4 min.", "BoltzTraP2, band interpolation and Boltzmann transport (54 atoms, 7 bands, 320 irreducible k-points): 3 s on 4 vCPUs (AMD EPYC).", "Together these used 54 vCPU-minutes."]}}